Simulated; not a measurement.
{"formula": "Na5GdMo4O16", "space_group": "I4_1/a", "property": "band gap and magnetic moments under pressure", "method": {"name": "r²SCAN, from cells of slightly less and more volume with the shape and atoms relaxed, at 0 K", "program": "dft", "known_error": "In our tests of r²SCAN on nine mostly stiff crystals without moments, the gap's dE/d ln V was on average 1.0 eV from the measured one and its dE/dP 7 meV per GPa, though a soft crystal's error per GPa can be many times that, and those tests say nothing of a magnet's slopes."}, "notes": ["The remaining notes are on the crystal's structure and ground state.", "In a wide-gap oxide of Ti, V, Nb, Ta, Mo or W, the gap in r²SCAN is typically 0 to 15% below the measured edge of absorption, by our tests.", "r²SCAN can choose the wrong magnetic order, or give one to a crystal that really has none."], "caution": "Some of these results are doubtful; see the notes after them.", "structure": {"origin_choice": 2, "cell": {"a": 11.432, "c": 11.368}, "sites": [["Na", "4a", 0, 0.25, 0.125], ["Na", "16f", 0.1215, 0.0459, 0.843], ["Gd", "4b", 0, 0.25, 0.625], ["Mo", "16f", 0.0943, 0.0686, 0.3611], ["O", "16f", 0.0297, 0.3983, 0.2746], ["O", "16f", 0.061, 0.3636, 0.7913], ["O", "16f", 0.0838, 0.4313, 0.562], ["O", "16f", 0.1803, 0.4656, 0.9822]], "relaxed_in": "r²SCAN", "starting_structure": "a calculated one from the Materials Project"}, "values": {"gap_slope_with_pressure_meV_per_GPa": -3.4, "gap_slope_with_log_volume_eV": 0.19, "least_direct_gap_slope_with_log_volume_eV": 0.19, "log_moment_slope_with_log_volume": 0.01, "hydrostatic_bulk_modulus_GPa": 55.1}, "ground_state": {"method": "r²SCAN", "program": "dft", "energy_above_hull_meV_per_atom": 0, "band_gap_eV": 4.32, "magnetic_order": "ferromagnetic", "kind_of_order_is_decided_in_this_method": false}, "notes_on_the_results": {"notes": ["With 2% less and more volume (steps of 0.02 in ln V), and the shape and atoms relaxed, in the same magnetic order, the pressure changes by +1.16 and −1.04 GPa, which is a bulk modulus of 55.1 GPa. Each 1% of volume changes a by 0.33% and c by 0.33%.", "The r²SCAN gap changes by −4 meV when squeezed and by +3 meV when stretched, so dE/d ln V is 0.19 eV and dE/dP is −3.4 meV per GPa.", "The gap stays direct, so the least direct gap has nearly the same slope.", "The integral of the spin density's size, which is 0.27 μB per atom, changes by −0.02% when squeezed and by +0.02% when stretched, so d ln m/d ln V is 0.01. The net moment doesn't change.", "A slope of under 1 eV in the volume is within the method's error, so even its sign is unsure.", "The remaining notes are on the crystal's structure and ground state.", "The magnetic order is undecided, since the lowest states are too close to rank with confidence."]}, "run_times": {"this_property": ["r²SCAN relaxation in a fixed cell, 5 runs (52 atoms, 4×4×4 k-mesh, spin-polarised): from 43 s (3 steps) to 3.9 min (5 steps) on 16 vCPUs, summing to 10 min.", "r²SCAN single point with band energies, 3 runs (52 atoms, 4×4×4 k-mesh, bands at 31 k-points, spin-polarised): 67 to 92 s each on 16 vCPUs (Intel Xeon), summing to 3.9 min.", "Together these used 3.7 vCPU-hours."]}}